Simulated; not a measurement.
{"conductor": "MoSi2 (C11b)", "boundary": "(307)[010] symmetric tilt boundary", "disorientation_deg": 87, "series": ["The resistance of grain boundaries in MoSi2 (C11b): symmetric tilt about [010]", "The resistance of the (307)[010] symmetric tilt boundary in C11b conductors"], "method": "Landauer transmission at zero bias between two semi-infinite perfect crystals, from plane-wave PAW DFT in our DFT code, in r²SCAN, PBEsol and LAK (the meta-GGA of Lebeda, Aschebrock and Kümmel), all on one structure. The junction's potential comes from a slab of 269 atoms, with about 25 Å or more of each crystal, k-points that span 57 Å or more, Fermi–Dirac occupations at 300 K and no search for lower electronic states. Each crystal's potential comes from a bulk run of its own. The plane waves fade out smoothly around 450 eV in r²SCAN, 300 eV in PBEsol and 570 eV in LAK. The conductance per area, G, is averaged over the electrons' energies at 300 K, with the atoms at rest, and is summed over 1,065 inequivalent k-points in r²SCAN, which the program refined. With G₁ and G₂ the perfect crystals' ballistic conductances, the specific resistance is 1/G − (1/G₁ + 1/G₂)/2, a formula that takes the arriving electrons' directions to be randomised. 1 fΩ m² is 10⁻¹⁵ Ω m². In r²SCAN, PBEsol and LAK we left out the program's second self-consistent run, at 300 K and on refined k-points.", "structure_found_by": "The clean boundary is flat, ordered and at 0 K. 1,295 trials on interatomic potentials, ranked by the learned potential PET-MAD, proposed its forms, at the crystal's own composition. r²SCAN relaxed the best in a periodic bicrystal, whose boundaries are about 13 Å apart, and this is the lowest that ended soundly, or the simplest that ties with it. It was then set between two perfect crystals at r²SCAN's lattice, which were held at the offset of that bicrystal's grains, and r²SCAN relaxed the 19 Å between them again, in a slab with about 7 Å or more of each.", "tests": "On 15 ordered grain boundaries in 11 conductors, 25 Å of each crystal in the slab changed the resistance by at most 0.5%. Relaxing a region about 10 Å thicker around each of those boundaries changed its resistance by at most 2%. As a second code, SIESTA with TBtrans repeated 200 of our smaller ordered boundaries in PBEsol, on the same structures and by the same formula. Of those, 95 had a guest, and 183 were drawn at random. It gave no result on 2 more. Our DFT code's whole resistance differed from SIESTA's by a median 1.3%, and by at most 20%.", "lab_check": "We found no usable measurement of the resistance of a boundary or fault in such a compound. On elemental metals' clean boundaries this method missed its lab check, as in earlier studies, since real polycrystals resisted up to several times as much.", "doubts": ["Some of these results are doubtful; see the notes after them."], "results": {"r²SCAN": {"specific_resistance_fOhm_m2": 10.9, "conductance_per_fOhm_m2": 0.05499, "perfect_crystal's_ballistic_conductance_per_fOhm_m2": 0.137, "percent_of_channels_reflected": 59.9, "program's_estimate_of_the_k_sum's_error_in_the_conductance_percent": 0.7}, "PBEsol": {"specific_resistance_fOhm_m2": 10.2, "conductance_per_fOhm_m2": 0.05984, "perfect_crystal's_ballistic_conductance_per_fOhm_m2": 0.154, "percent_of_channels_reflected": 61.2, "program's_estimate_of_the_k_sum's_error_in_the_conductance_percent": 0.7}, "LAK": {"specific_resistance_fOhm_m2": 11.6, "conductance_per_fOhm_m2": 0.05025, "perfect_crystal's_ballistic_conductance_per_fOhm_m2": 0.121, "percent_of_channels_reflected": 58.4, "program's_estimate_of_the_k_sum's_error_in_the_conductance_percent": 0.7}}, "range_across_methods_as_percent_of_their_mean": 12.8, "resistivity_that_one_such_boundary_across_a_line_every_10_nm_would_add_uOhm_cm": {"r²SCAN": 109, "PBEsol": 102, "LAK": 116}, "copper_calculated_likewise": {"boundary": "Σ5 (210)[001] symmetric tilt boundary", "specific_resistance_fOhm_m2": {"r²SCAN": 0.142, "PBEsol": 0.14, "LAK": 0.146}, "this_boundary's_over_that": {"r²SCAN": 77, "PBEsol": 73, "LAK": 79}}, "the_boundary": {"about": "In r²SCAN, for the clean boundary in the periodic bicrystal. A bond joins unlike atoms within 3.28 Å. An atom is disturbed if its neighbours lie, as a root mean square, over a tenth of the shortest bond from their places in either grain.", "lattice_constants_A": [3.202, 3.202, 7.818], "energy_J_m2": 1.71, "excess_volume_A3_per_A2": 0.16, "repeat's_area_A2": 51.9, "the_boundary's_plane_is": "no mirror or glide plane", "disturbed_atoms_per_nm2": 32.7, "net_bonds_missing_per_nm2": 9.6, "shortest_distances_A": {"bicrystal": {"Mo–Mo": 3.03, "Mo–Si": 2.38, "Si–Si": 2.29}, "bulk": {"Mo–Mo": 3.2, "Mo–Si": 2.6, "Si–Si": 2.58}}}, "its_electrons": {"method": "r²SCAN", "percent_reflected_at_0.15_eV_below_the_Fermi_level_at_it_and_0.15_eV_above": [54, 59, 61], "least_and_most_Bader_charge_e": {"between_the_crystals": {"Mo": [-0.01, 0.33], "Si": [-0.18, 0.11]}, "in_the_lower_crystal": {"Mo": 0.15, "Si": -0.08}}}, "structure": {"repeat_in_the_plane_A": [[3.2018, 0.0, 0.0], [1.6009, 16.2206, 0.0]], "lower_crystal": {"fills_the_heights_below_A": 3.522, "vectors_A": [[3.2018, 0.0, 0.0], [-1.6009, 16.2206, 0.0], [1.6009, -6.1442, 0.7716]], "atoms_A": [["Mo", 4.002, 9.418, 6.743], ["Si", 4.002, 11.313, 8.554], ["Si", 4.002, 13.175, 10.333]]}, "atoms_between_A": [["Mo", 0.8, 1.555, 3.65], ["Si", 4.002, 15.736, 3.921], ["Si", 2.401, 13.672, 4.161], ["Mo", 4.002, 11.636, 4.43], ["Si", 2.401, 9.598, 4.696], ["Si", 0.8, 7.528, 4.935], ["Mo", 2.401, 5.492, 5.195], ["Si", 0.8, 3.452, 5.461], ["Si", 2.401, 1.38, 5.698], ["Mo", 2.401, 15.563, 5.965], ["Si", 4.002, 13.536, 6.254], ["Si", 2.401, 11.47, 6.484], ["Mo", 4.002, 9.432, 6.736], ["Si", 2.401, 7.384, 7.019], ["Si", 0.8, 5.317, 7.248], ["Mo", 2.401, 3.272, 7.491], ["Si", 0.8, 1.235, 7.76], ["Si", 4.002, 15.398, 8.031], ["Mo", 2.401, 13.378, 8.315], ["Si", 4.002, 11.337, 8.558], ["Si", 2.401, 9.262, 8.781], ["Mo", 0.8, 7.215, 9.044], ["Si", 2.401, 5.194, 9.322], ["Si", 0.8, 3.107, 9.544], ["Mo", 2.401, 1.068, 9.792], ["Si", 2.401, 15.248, 10.165], ["Si", 4.002, 13.216, 10.399], ["Mo", 2.401, 11.197, 10.576], ["Si", 4.002, 9.084, 10.808], ["Si", 2.401, 7.016, 11.203], ["Mo", 0.8, 4.955, 11.344], ["Si", 2.401, 3.024, 11.536], ["Si", 0.8, 0.867, 11.821], ["Mo", 4.002, 15.123, 12.298], ["Si", 2.401, 13.083, 12.496], ["Si", 4.002, 11.012, 12.591], ["Mo", 2.401, 9.073, 12.746], ["Si", 2.401, 1.794, 13.518], ["Si", 0.8, 4.151, 13.656], ["Mo", 2.401, 6.15, 13.803], ["Si", 0.8, 8.008, 14.154], ["Si", 2.401, 10.736, 14.501], ["Mo", 4.002, 12.665, 14.587], ["Si", 2.401, 14.674, 14.596], ["Si", 2.401, 0.281, 15.242], ["Mo", 0.8, 2.354, 15.472], ["Si", 2.401, 4.354, 15.614], ["Si", 0.8, 6.36, 15.861], ["Mo", 2.401, 8.568, 16.044], ["Si", 4.002, 10.64, 16.426], ["Si", 2.401, 12.743, 16.648], ["Mo", 4.002, 14.701, 16.982], ["Si", 0.8, 0.489, 17.257], ["Si", 2.401, 2.545, 17.482], ["Mo", 0.8, 4.599, 17.707], ["Si", 2.401, 6.644, 17.941], ["Si", 4.002, 8.704, 18.151], ["Mo", 2.401, 10.745, 18.434], ["Si", 4.002, 12.795, 18.747], ["Si", 2.401, 14.847, 18.995], ["Mo", 2.401, 0.667, 19.297], ["Si", 0.8, 2.701, 19.534], ["Si", 2.401, 4.774, 19.746], ["Mo", 0.8, 6.818, 19.984], ["Si", 2.401, 8.85, 20.261], ["Si", 4.002, 10.919, 20.513], ["Mo", 2.401, 12.944, 20.794], ["Si", 4.002, 14.985, 21.07], ["Si", 0.8, 0.838, 21.314], ["Mo", 2.401, 2.885, 21.568], ["Si", 0.8, 4.92, 21.832], ["Si", 2.401, 6.986, 22.057], ["Mo", 4.002, 9.018, 22.316], ["Si", 2.401, 11.055, 22.603], ["Si", 4.002, 13.12, 22.842]], "upper_crystal": {"fills_the_heights_above_A": 22.972, "vectors_A": [[-3.2018, 0.0, 0.0], [1.6009, -16.2206, 0.0], [-1.6009, 6.1442, 0.7716]], "atoms_A": [["Mo", 0.8, 6.803, 20.019], ["Si", 0.8, 4.908, 21.83], ["Si", 0.8, 3.046, 23.609]]}}, "notes_on_the_results": {"doubts": ["In r²SCAN, PBEsol and LAK: a crystal has few channels. ", "In the transmission's longer slab r²SCAN leaves a force of 0.12 eV/Å on a relaxed atom."]}, "run_times": ["r²SCAN relaxation between two leads, in our DFT code (129 atoms): 18 s on one H200.", "r²SCAN transmission in our DFT code (269 atoms): 456 s on one H100.", "PBEsol transmission in our DFT code (269 atoms): 271 s on one H100.", "LAK transmission in our DFT code (269 atoms): 546 s on one H100."]}